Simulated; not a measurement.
{"step": "CH2CNH* → CH2CN* + H*", "face": "RuAl(110)", "about": "Part of a network of reactions for the thermal atomic layer deposition of RuAl on itself. The slab was cut from the crystal at rev-vdW-DF2's lattice (a = 2.993 Å), and is 6.3 Å thick, with its lowest 50% of atoms held and Al and Ru outermost. In rev-vdW-DF2 its surface energy is 42% above that of the lowest face that was tried, (100), at chemical potentials midway between those of the film's equilibria with its two neighbouring solids. In rev-vdW-DF2's tests of this slab with Cl, CO and an adatom, a finer k-mesh than the energies' moved an energy of adsorption by up to 0.007 eV (0.4%), a wider cell (where the site was the same) by 0.01 eV (0.6%), and more held layers by 0.05 eV (2.7%), where the percentages are of those energies' mean size. The clean slab has no moment in rev-vdW-DF2, but r²SCAN+rVV10 has a magnetic state that is 1 meV an atom lower, which isn't used.", "method": "Plane-wave PAW DFT in our DFT code. rev-vdW-DF2 made the structures and vibrations, from starts that learned potentials proposed, and r²SCAN+rVV10, optB88-vdW and RPBE are single points on those structures. optB88-vdW is close kin to rev-vdW-DF2, so their agreement shows little, and RPBE has no dispersion, so it binds large fragments too weakly. A star marks what is adsorbed. Each fragment is alone in its cell on a clean face, where a film that grows is crowded and rough. Energies are electronic, with no zero-point energy unless they say so. The slab is Al32Ru32, with its lowest 32 atoms held, in a cell of 1.01 nm² by 22.5 Å, with a dipole correction. Its k-mesh is 2×2 shifted for structures and 3×3 for energies, which are extrapolated from a Gaussian smearing of 0.2 eV. Each energy had a search for lower electronic states. rev-vdW-DF2's also tested for a magnet, and the other methods have spin only where it found one. Wavenumbers are with the slab held still, so by the reduced mass the stretch of a bond to one of its atoms is too low, by up to about half where that atom is much the lighter. Reactants and products are each at their lowest found, and apart, from runs that aren't among those timed here. Free molecules and solids were relaxed in rev-vdW-DF2 too, in cells and meshes of their own, and each method has one cutoff for them and the slab. Atoms count as bonded within 1.22 times the sum of their covalent radii plus 0.1 Å, and hollows of different stacking aren't told apart.", "search": "The learned potential PET-MAD began 18 scans and 40 guesses with the bonds half made, and refined the lowest, which it also tried at 24 other places. Another learned potential climbed from 32 copies of the lowest tops. DFT tried 4 of the lowest paths, and a lower one may exist. Moves between sites and conformers are taken to be faster than the step. One calculator jumped between all these structures, which is the likely cause of any warning on its trajectory's energy.", "known_errors": ["Against 15 barriers of small molecules on Ru, Rh, Ir and NiAl, derived from measurements (three are those of functionals that match molecular beams, one of them RPBE), the mean absolute error was 0.41 eV (46% of the mean size) in rev-vdW-DF2, 0.50 (55%) in r²SCAN+rVV10, 0.35 (39%) in optB88-vdW and 0.16 (18%) in RPBE. On average rev-vdW-DF2 put the 7 from the gas 0.56 eV (77%) too low, the 5 splittings on the surface 0.29 eV (31%) too low and the 3 recombinations 0.28 eV (22%) too high. In rev-vdW-DF2, 29 differences between them of over 0.2 eV (0.87 on average) were 58% off, and 86% had the right sign. So rev-vdW-DF2 missed our pass mark (0.2 eV and 25%, with differences under 50% off and 85% right in sign). RPBE met it. Trends between faces are barely tested. No measured case had a halogen, a precursor or a large ligand, or was on Mo or a silicide.", "A random 162 steps were searched again on PET-MAD alone, about three times as hard and from another seed. In rev-vdW-DF2 its top was over 0.1 eV lower (about 14% of a typical barrier) in 24, and that much higher in 11. Only 10 of the lower ones were converged saddles that lead to the products, and those were at most 0.5 eV lower.", "As a test of the program alone, VASP made r²SCAN+rVV10 single points on the same structures for 1099 steps of smaller fragments without spin. Its barriers differed from our DFT code's by a mean 0.004 eV (0.6% of their mean size), and by at most 0.03."], "outcome": "The top is a saddle that was converged on DFT's forces, with a negative curvature along its mode. DFT relaxations from its two sides gave the structures before and after it. Those could stop at 0.05 eV/Å, so either may be a shelf and no true minimum.", "top_above_the_reactants_eV": {"rev-vdW-DF2": 1.3, "r²SCAN+rVV10": 1.33, "optB88-vdW": 1.34, "RPBE": 1.29, "range": "0.05 eV, 4% of their mean size (0.04 eV without RPBE)"}, "top_above_the_free_molecule_eV": {"rev-vdW-DF2": -1.3, "r²SCAN+rVV10": -1.52, "optB88-vdW": -1.15, "RPBE": -0.29, "range": "1.23 eV, 115% of their mean size (0.37 eV without RPBE)", "signs": "agree"}, "reaction_energy_eV": {"rev-vdW-DF2": -0.04, "r²SCAN+rVV10": -0.2, "optB88-vdW": 0.0, "RPBE": 0.04, "range": "0.24 eV, of values near zero (0.20 eV without RPBE)", "signs": "differ, but only by RPBE's"}, "rates": {"about": "By transition-state theory, at kT/h over the highest in free energy of the top and the two sides, with no tunnelling, diffusion or count of equivalent paths. Where two fragments meet, a constant is per site, and is to be multiplied by both coverages. The adsorbate's atoms vibrate harmonically on a rigid slab, with imaginary modes and those under 50 cm⁻¹ raised to that, which understates the entropy of what is loosely bound.", "°C": [200, 300, 400], "forward": {"rev-vdW-DF2_zero_point_change_to_the_top_eV": -0.19, "rev-vdW-DF2_prefactor_over_the_top_at_300_°C_per_s": "1.7e+13", "log10_rate_constant_per_s": {"rev-vdW-DF2": [1.2, 3.4, 4.9], "r²SCAN+rVV10": [0.9, 3.1, 4.7], "optB88-vdW": [0.9, 3.1, 4.7], "RPBE": [1.4, 3.5, 5.0], "range": [0.5, 0.4, 0.3], "range_without_RPBE": [0.3, 0.3, 0.2]}}, "backward": {"rev-vdW-DF2_zero_point_change_to_the_top_eV": -0.05, "rev-vdW-DF2_prefactor_over_the_top_at_300_°C_per_s": "1.5e+13", "log10_rate_constant_per_s": {"rev-vdW-DF2": [-0.7, 1.8, 3.5], "r²SCAN+rVV10": [-2.7, 0.1, 2.1], "optB88-vdW": [-0.7, 1.8, 3.5], "RPBE": [0.3, 2.6, 4.2], "range": [3.0, 2.5, 2.1], "range_without_RPBE": [2.0, 1.7, 1.4]}}, "from_the_gas": {"about": "Of an ideal gas that is trapped at every collision, and then either leaves or takes this step, on 15 sites a nm².", "collisions_per_site_and_s_at_10_Pa": [13000.0, 11000.0, 11000.0], "log10_chance_per_collision": {"rev-vdW-DF2": [0.0, 0.0, 0.0], "r²SCAN+rVV10": [0.0, 0.0, 0.0], "optB88-vdW": [0.0, 0.0, 0.0], "RPBE": [-1.0, -1.6, -2.0], "range": [1.0, 1.6, 2.0], "range_without_RPBE": [0.0, 0.0, 0.0]}}}, "in_rev-vdW-DF2": {"apart": {"CH2CNH*": "C to 1 Ru; C to 2 Ru; N to 1 Al and 1 Ru", "CH2CN*": "C to 1 Ru; C to 2 Ru; N to 1 Al and 2 Ru", "H*": "H to 2 Ru"}, "along_the_path": {"before": {"eV_against_the_top_on_the_structures_mesh": -1.3, "parting_N5–H6_Å": 1.03, "bonded": "C to 1 Ru; C to 2 Ru; N to 1 Al and 1 Ru"}, "top": {"eV_against_the_top_on_the_structures_mesh": 0.0, "parting_N5–H6_Å": 1.47, "bonded": "C to 1 Ru; C to 2 Ru; N to 1 Al and 1 Ru; H to 1 Ru"}, "after": {"eV_against_the_top_on_the_structures_mesh": -1.35, "parting_N5–H6_Å": 2.99, "bonded": "C to 1 Ru; C to 2 Ru; N to 1 Al and 2 Ru; H to 2 Ru"}}, "at_the_top": {"bonds_to_the_slab_Å": {"C1–Ru(s)": [2.29], "C4–Ru(s)": [2.08, 2.11], "N5–Al(s)": [1.97], "N5–Ru(s)": [2.19], "H6–Ru(s)": [1.73]}, "own_bonds_Å": {"C1–H2": 1.09, "C1–H3": 1.09, "C1–C4": 1.41, "C4–N5": 1.34}, "bader_charge_e": -1.03, "bader_charges_e": {"C1": -0.1, "H2": 0.04, "H3": 0.05, "C4": 0.17, "N5": -1.2, "H6": 0.01}, "work_function_eV": {"clean": 4.91, "with_it": 4.82}, "d_band_centre_of_the_bonded_atoms_when_clean_eV": -0.83, "largest_move_of_a_slab_atom_Å": 0.21, "wavenumbers_cm-1": "1188i 106 195 250 320 364 417 543 666 700 839 917 1012 1389 1466 1547 3019 3104", "structure_Å": "C1 0.00 0.00 2.27; H2 -0.88 0.61 2.48; H3 0.82 0.11 2.99; C4 -0.12 -1.23 1.59; N5 0.43 -2.45 1.65; H6 -0.68 -3.39 1.45; Ru(s) 0.53 0.00 0.05; Ru(s) -1.16 -2.36 0.15; Al(s) 1.59 -2.59 0.06"}}, "notes": ["No barrier was sought between the gas and its adsorbed state."], "run_times": ["a search for a fragment's poses with the learned potential PET-MAD (70 atoms): 420 s on 16 vCPUs (Intel Xeon).", "a search for a step's saddles with the learned potential PET-MAD (70 atoms): 337 s on 16 vCPUs (Intel Xeon).", "rev-vdW-DF2 search for a saddle and its ends in our DFT code, with the learned potential PET-MAD choosing the steps, 2 runs (70 atoms): 374 to 738 s each on 16 vCPUs (AMD EPYC, Intel Xeon).", "rev-vdW-DF2 relaxation of a slab in our DFT code (64 atoms): 22 s on 16 vCPUs (AMD EPYC).", "rev-vdW-DF2 single point on a slab in our DFT code, with a search for lower electronic states, 3 runs (64 to 70 atoms): 40 to 566 s each on 16 vCPUs (Intel Xeon).", "r²SCAN+rVV10 single point on a slab in our DFT code, with a search for lower electronic states, 2 runs (64 to 70 atoms): 60 to 296 s each on 16 vCPUs (AMD EPYC, Intel Xeon).", "optB88-vdW single point on a slab in our DFT code, with a search for lower electronic states, 2 runs (64 to 70 atoms): 61 to 67 s each on 16 vCPUs (Intel Xeon).", "RPBE single point on a slab in our DFT code, with a search for lower electronic states, 2 runs (64 to 70 atoms): 22 s each on 16 vCPUs (AMD EPYC, Intel Xeon).", "searches for saddles and their ends with a learned potential, and not DFT (70 atoms): 14 s on one shared H100.", "rev-vdW-DF2 force constants of an adsorbate by finite differences in our DFT code (70 atoms): 825 s on 16 vCPUs (Intel Xeon)."]}